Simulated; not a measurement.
{"formula": "SrNi2B2", "space_group": "Cmcm", "property": "surface energy and work function", "of": {"face": "(1 1 1)", "termination": "B, with Ni at 0.18 Å beneath it as cut"}, "method": {"name": "r²SCAN on a slab", "program": "dft", "known_error": "In our r²SCAN tests, work functions were 0.2 eV too low on average and up to 0.7 (37 faces of 16 crystals), and five elements' mean surface energies within 21% of measurement; compounds' are untested."}, "notes": ["The slab has no spin, so any moment that Ni would take up at the face is left out.", "The surface stress is rough: in our test on one face of a metal, it went from 0.8 to 1.9 N/m with the mesh and the thickness.", "The cut breaks 9.4 Ni–B (2.00 to 2.01 Å), 9.4 Sr–Ni (3.03 to 3.44 Å), 7.1 Ni–Ni (2.44 to 2.50 Å), 4.7 Sr–B (3.22 Å) and 2.4 B–B (1.73 Å) bonds per nm², besides 4.7 Sr–B (3.44 Å) contacts, for the two new faces together.", "The slab is bare and stoichiometric. A learned potential (PET-OMat) chose its cut and starting positions, from which r²SCAN relaxed it. A reconstruction may have been missed, and no other thickness was tried."], "caution": "Some of these results are doubtful; see the notes after them.", "structure": {"cell": {"a": 6.135, "b": 4.741, "c": 10.312}, "sites": [["Sr", "4c", 0, 0.208, 0.25], ["Ni", "8e", 0.2041, 0, 0], ["B", "8f", 0, 0.3243, 0.5235]], "relaxed_in": "r²SCAN", "starting_structure": "a guess, made by putting other elements into another crystal's structure, and relaxing or resizing it with learned potentials", "slab": {"atoms": 30, "thickness_A": 10.6, "surface_cell": {"a": 3.88, "b": 11.02, "gamma": 84.9}}}, "values": {"surface_energy_J_per_m2": 1.68, "work_function_eV": 3.83, "tensile_surface_stress_averaged_over_directions_N_per_m": 0.6, "outer_atoms_move_out_from_slab_middle_A": {"B": -0.16}}, "ground_state": {"method": "r²SCAN", "program": "dft", "energy_above_hull_meV_per_atom": 0, "magnetic_order": "none"}, "notes_on_the_results": {"notes": ["Those differ slightly, which adds to the error of any difference between the runs, and can by itself fail a check."]}, "run_times": {"this_property": ["The learned potential PET-OMat, first guess at the structure, which DFT may not use (10 atoms): 10 s on 4 vCPUs (AMD EPYC).", "The learned potential PET-OMat, screening and relaxations of candidate slabs, 3 runs (at most 112 atoms): from 88 s (1 face) to 7.8 min (12 faces) on 16 vCPUs, summing to 12 min.", "r²SCAN relaxation in a fixed cell, 4 runs (cell with vacuum): from 26 s (30 atoms, 40 k-points, 5 steps) to 2.2 min (30 atoms, 40 k-points, 6 steps) on 16 vCPUs, summing to 4.3 min.", "r²SCAN single point (40 atoms, 108 k-points, cell with vacuum): 3.9 min on 16 vCPUs (Intel Xeon).", "r²SCAN single point, 6 runs: from 27 s (10 atoms, 1,512 k-points) to 2.3 min (30 atoms, 84 k-points, cell with vacuum) on 16 vCPUs, summing to 5.8 min.", "Together these used 7.0 vCPU-hours.", "These runs were for 4 cuts of its faces together."]}}